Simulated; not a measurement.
{"material": "an amorphous solid of 71.0% In₂O₃, 29.0% ZnO by moles", "nominal_atomic_percent": {"In": 34.38, "O": 58.59, "Zn": 7.03}, "how_its_cells_were_made": "The learned potential PET-MAD-S 1.6 cooled 6 melts of about 99 atoms (starting temperature 3000 to 3600 K) at 65 to 240 K/ps, with its pressure corrected to DFT's, to 45% of their starting temperature, and then to 300 K in a few ps. VASP, in r²SCAN+rVV10 without spin, then relaxed each glass's atoms and volume at 0 K. Springs kept the hot anions from pairing. So fast a quench leaves more disorder than a real glass has, and the composition may really crystallise or unmix.", "remarks": ["Some of these results are doubtful; see the notes after them."], "cell": "Number 2 of 5. One cell's values scatter about the glass's.", "atoms_in_the_cell": {"In": 34, "O": 58, "Zn": 7}, "structure": {"method": "A learned potential's quench, last relaxed in r²SCAN+rVV10 by our DFT code.", "cubic_cell_side_angstrom": 10.916, "positions_angstrom": {"In": [[10.91, 7.86, 7.12], [0.85, 0.17, 7.75], [7.36, 3.3, 8.11], [7.64, 6.37, 5.65], [4.6, 6.03, 3.02], [5.95, 8.9, 4.06], [8.4, 0.59, 3.04], [8.78, 0.01, 9.44], [2.81, 8.38, 1.86], [5.9, 0.15, 0.97], [3.82, 1.01, 3.97], [8.79, 9.91, 6.29], [10.62, 6.83, 4.01], [10.78, 6.02, 1.01], [8.0, 3.21, 0.26], [2.7, 7.32, 5.19], [0.51, 8.79, 10.31], [4.16, 2.77, 8.77], [5.53, 8.16, 10.44], [3.1, 8.54, 8.09], [10.38, 4.85, 6.77], [2.01, 5.74, 9.66], [4.98, 5.06, 0.15], [2.38, 3.37, 1.18], [4.74, 3.83, 5.54], [0.71, 9.86, 4.54], [8.31, 6.42, 9.42], [3.06, 0.07, 10.64], [0.85, 0.61, 1.96], [9.76, 2.09, 5.43], [5.02, 5.89, 7.87], [7.88, 5.84, 2.32], [0.63, 2.81, 9.53], [8.5, 8.74, 0.99]], "O": [[7.15, 9.79, 2.52], [9.9, 7.3, 10.41], [1.78, 9.11, 6.38], [6.34, 4.97, 6.48], [5.16, 10.63, 4.93], [0.48, 3.48, 5.53], [7.06, 9.83, 10.6], [6.49, 6.65, 3.7], [9.47, 7.32, 2.25], [1.21, 2.6, 2.7], [1.3, 7.46, 8.68], [4.41, 1.32, 1.96], [0.82, 4.38, 0.05], [4.06, 4.2, 2.06], [7.29, 1.63, 1.57], [7.14, 8.44, 5.79], [0.92, 4.45, 8.24], [4.07, 8.06, 3.59], [4.23, 7.47, 6.63], [10.1, 9.56, 8.08], [10.26, 10.58, 2.99], [4.86, 9.52, 8.68], [2.2, 10.8, 3.46], [3.9, 6.79, 9.42], [3.41, 5.34, 4.59], [8.09, 0.6, 5.16], [7.58, 1.78, 9.65], [10.79, 0.36, 5.93], [3.05, 2.59, 5.11], [9.15, 6.5, 7.33], [3.28, 4.04, 10.26], [1.96, 10.01, 9.15], [8.87, 3.38, 6.74], [3.67, 4.26, 7.32], [0.8, 6.35, 5.85], [9.25, 2.43, 3.49], [1.64, 9.86, 0.92], [5.75, 2.52, 4.31], [9.0, 5.53, 4.38], [9.27, 4.5, 1.4], [5.74, 2.03, 7.34], [1.42, 8.03, 3.58], [5.77, 4.29, 9.25], [6.57, 4.35, 1.38], [1.65, 1.62, 0.17], [1.6, 7.14, 0.5], [2.2, 1.87, 8.19], [4.52, 6.85, 1.11], [10.02, 8.56, 5.25], [0.69, 5.26, 2.93], [9.85, 10.09, 0.11], [4.73, 1.17, 10.05], [7.27, 7.03, 0.45], [10.35, 1.33, 8.82], [6.56, 7.25, 8.65], [4.36, 9.55, 0.69], [8.6, 4.39, 9.5], [7.44, 10.44, 7.81]], "Zn": [[10.41, 3.72, 2.84], [1.87, 3.99, 4.13], [5.93, 0.39, 8.7], [6.18, 8.8, 7.44], [6.3, 1.12, 5.67], [5.67, 2.85, 2.39], [2.0, 3.22, 6.76]]}}, "density": {"method": "The volume that VASP's r²SCAN+rVV10 gave after the learned potential's quench.", "known_error": "It was 4% from the measured density (root mean square) in 45 oxide glasses and dense films.", "g_per_cm3": 6.75}, "thermal_conductivity": {"method": "Calculated by the harmonic theory of Allen and Feldman, in r²SCAN+rVV10 without spin, by our plane-wave PAW DFT code. That relaxed the cell's atoms again at its volume, to 0.003 eV/Å, and found its force constants by perturbation theory, at 500 eV and Γ. They were interpolated to 4×4×4 wavevectors, with the long-ranged forces of the Born charges. A mode's diffusivity sums its couplings to the others by the heat flux, and we gave that sum's delta function a Gaussian's standard deviation of 1 meV, which is four spacings of the lower half of the modes. The modes have Bose–Einstein statistics, and the structure is frozen at every temperature. Anharmonicity, the long free paths of sound waves, any electrons' heat and a film's interfaces are left out.", "known_error": "It usually reads low, and it failed its check on films. For about 55 bulk oxide glasses at room temperature, it gave a median 0.8 of the measured value, and 0.65 to 1.1 for eight in ten. About a quarter of those were measured as diffusivities, which we multiplied by our own heat capacities. For 19 oxide and nitride films the median was 0.8 too, but that range was 0.5 to 1.6, and it predicted the changes between one laboratory's films no better than assuming none. In–Zn and In–Ga–Zn oxides read 0.45 to 0.75, and no oxide of Hf or Zr could be checked. Other temperatures are nearly unchecked, and the cold values can be much lower still, as Si₃N₄'s was at 100 K.", "cautions": ["Some of these results are doubtful; see the notes after them."], "at_300_k_w_per_m_k": 0.839, "along_x_y_and_z_at_300_k_w_per_m_k": [0.845, 0.86, 0.812], "by_temperature_w_per_m_k": {"100 K": 0.471, "150 K": 0.62, "200 K": 0.723, "250 K": 0.792, "300 K": 0.839, "400 K": 0.894, "500 K": 0.924, "600 K": 0.941}, "notes_on_the_results": {"cautions": ["In this cell, the Bragg reflections are near or over our limit for a glass, so there may be some crystalline order."]}}, "dielectric_response": {"method": "Perturbation theory in r²SCAN+rVV10 by our DFT code, on a shifted 2×2×2 mesh, with the ions' part from the harmonic modes at Γ. One soft mode can dominate that part in a cell.", "known_error": "These weren't themselves checked against measurements. In 356 oxide cells both constants were a median 2% above those of a method in VASP, whose static constant erred by about 25% against measured oxides. That one was 1.6 to 1.8 times too high for five of nine films with much La or Zr, and only 0.4 to 0.6 of the four highest measured constants, those of Nb₂O₅, SrTa₂O₆, LaLuO₃ and a bismuth borate.", "electronic_dielectric_constant": 4.47, "static_dielectric_constant": 14.6, "mean_born_charges_e": {"In": 3.23, "O": -2.16, "Zn": 2.19}}, "notes_on_the_results": {"remarks": ["2 of the 6 melts showed Bragg peaks at first, and ended amorphous only when cooled again, faster.", "1 of the 6 melts ended with crystallites or stacked layers, and is left out."]}, "run_times": ["r²SCAN+rVV10 relaxation, perturbation theory with a field and Allen–Feldman sums in our DFT code (99 atoms): 621 s on 16 vCPUs (AMD EPYC)."]}